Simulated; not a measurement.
{"material": "Zr₅Pb₃ on AlGaN₂(0001)", "family": "contacts to nitride semiconductors", "design": {"semiconductor": "AlGaN2", "face": "(0001)", "contact": "Zr5Pb3"}, "name": "Zr₅Pb₃ on AlGaN₂(0001)", "semiconductor": "AlGaN2", "semiconductor_face": "(0001)", "contact": "Zr5Pb3", "contact_structure": "relaxed from COD 1522609", "contact_space_group": "P6_3/mcm", "spin": "none, so any magnetic order is left out", "terminating_element": null, "segregated_element": null, "method": "Periodic cells of alternating semiconductor and contact, each with two interfaces and its own orientation of the contact, which takes the strain. The learned potential PET-MAD chose each cell's endings and arrangement. Our DFT code then relaxed all but the semiconductor's middle in r²SCAN (PAW, 480 eV). A barrier joins r²SCAN's Fermi level to the bulk's HSE06 band edges through the electrostatic potential in that middle, with spin–orbit coupling in the valence edge. It is the named face's, and the interface energy is the mean of that face's and the opposite one's. The interface energy is against the bulk semiconductor and the strained contact, whose strain energy is the learned potential's, at the chemical potentials given, which are in the middle of any range that is left free, and against the pure element for any added atoms. That with no reservoir has each cell at the potentials that favour it least, of those that the two crystals allow with the difference between the two mixed elements held as given. A relaxation has settled once its forces are under 0.12 eV/Å and the next step promises under 0.03 eV, or once they are under 0.35 eV/Å and two steps have gained under 0.03 eV.", "check_against_measurements": {"summary": "This method failed its comparison with measurements on such contacts. Against published electron barriers of 13 contacts on GaN and AlN, it was 1.16 eV off (root mean square), though studies of n-type and p-type layers differ by more than that among themselves. Within one study, the difference between two contacts was 1.00 eV off, which is worse than the 0.42 eV of predicting none. AlGaN₂, BN, most compounds and interface energies are unchecked. That comparison came before the search was made to favour stoichiometric faces, and a rerun of most of its cases was still worse than predicting none. The calculated gaps of GaN and AlN are 3.15 and 5.61 eV, against a measured 3.43 (Liu et al., MRS Proceedings) and 6.02 (Physical Review B 82, 075208, 2010). So these values are this method's, and aren't known to be a real contact's.", "properties": {}}, "notes": ["across this face the ordered alloy is a stack of pure planes, and each face is tried with only three of its four endings, so which parent compound's layer the contact meets, and a surplus of up to a plane, needn't be a preference", "on this polar face the barrier is rough, as the potential's slope in the semiconductor's middle is followed in a straight line to the face", "every interface is clean and at 0 K; the search lets the outer 3 to 4 Å of each crystal mix, which for a reactive metal can take up most or all of the contact, as that may be only 11 Å thick", "the search is short and can miss the lowest arrangement, and the barriers have no image lowering or band bending", "the k-mesh is shifted to leave out the zone's centre, so states at a band's very edge aren't sampled; a negative barrier means that the Fermi level lies in the band, and its size is rough", "VASP supplied the band edges' small steps from the k-mesh to the true extrema, and the spin–orbit shift", "the two mixed elements' chemical potentials differ as the energies of formation of AlN and GaN do, or as nearly as the contact allows", "in choosing the cells, any more or less N than a stoichiometric face has was priced at whichever end of the semiconductor's range of chemical potentials favours it least", "AlGaN₂ is an ordered crystal, which stands for the alloy with equal parts", "the search could add or remove outer atoms, so the element that meets the contact needn't be the one that usually ends this face"], "caution": "Some of these results are doubtful; see the notes after them.", "electron_barrier_eV": 1.44, "hole_barrier_eV": 2.75, "hse06_band_gap_eV": 4.18, "interface_energy_J_per_m2": 1.0, "interface_energy_with_no_reservoir_J_per_m2": 1.22, "values_are": "means over the cells", "cells_without_a_result": 0, "barrier_standard_error_eV": 0.27, "barrier_standard_error_is": "from the 0.27 eV by which such a contact's cells usually scatter", "chemical_potentials_against_the_elements_eV": {"Al": -2.6, "Ga": -0.65, "N": -0.65, "Zr": -0.31, "Pb": -0.51}, "cells": [{"contact_face": "(0001)", "contact_strains_percent": [-3.5, -3.5], "area_angstrom2": 60.0, "formula": "Al28Ga34N64Pb18Zr29", "electron_barrier_eV": 1.44, "hole_barrier_eV": 2.75, "interface_energy_J_per_m2": 1.0, "rough_electron_barrier_at_the_opposite_face_eV": 0.99, "k_mesh": [4, 4, 1], "largest_force_eV_per_angstrom": 0.058, "relaxation_settled": true, "thickest_mixed_layer_angstrom": 2.4, "contact_atoms": 47, "contact_atoms_over_3.6_angstrom_from_the_semiconductors": 27, "structure_from_the_learned_potential": {"lattice_angstrom": [[-1.573, 8.172, 0.0], [-6.291, -5.448, 0.0], [-0.044, -1.693, 42.126]], "species": ["Pb", "Pb", "Pb", "Zr", "Zr", "Zr", "Zr", "Pb", "Zr", "Pb", "N", "Pb", "Zr", "Zr", "Zr", "Zr", "N", "N", "N", "N", "N", "N", "N", "Ga", "Ga", "Ga", "Ga", "Ga", "Ga", "Ga", "N", "N", "N", "N", "N", "N", "N", "Al", "Al", "Al", "Al", "Al", "Al", "Al", "N", "N", "N", "N", "N", "N", "N", "Ga", "Ga", "Ga", "Ga", "Ga", "Ga", "Ga", "N", "N", "N", "N", "N", "N", "N", "Al", "Al", "Al", "Al", "Al", "Al", "Al", "N", "N", "N", "N", "N", "N", "N", "Ga", "Ga", "Ga", "Ga", "Ga", "Ga", "Ga", "N", "N", "N", "N", "N", "N", "N", "Al", "Al", "Al", "Al", "Al", "Al", "Al", "N", "N", "N", "N", "N", "N", "N", "Ga", "Ga", "Ga", "Ga", "Ga", "Ga", "Ga", "N", "N", "N", "N", "N", "N", "N", "Al", "Al", "Al", "Al", "Al", "Al", "Al", "N", "Ga", "N", "N", "N", "N", "N", "N", "Ga", "Ga", "Ga", "Ga", "Zr", "Zr", "Pb", "Pb", "Ga", "Zr", "Pb", "Zr", "Zr", "Zr", "Zr", "Zr", "Pb", "Pb", "Zr", "Zr", "Pb", "Pb", "Zr", "Pb", "Pb", "Zr", "Zr", "Zr", "Zr", "Pb", "Zr", "Pb", "Pb", "Zr", "Zr", "Zr", "Zr"], "cartesian_positions_angstrom": [[-2.797, -1.281, -16.566], [-7.285, 0.383, -17.742], [-6.003, 3.08, -17.276], [-3.039, 3.977, -16.741], [-7.414, -3.867, -15.667], [-4.19, 1.372, -15.25], [-6.518, -0.98, -14.928], [-7.097, 1.982, -14.376], [-6.036, 4.722, -14.736], [-3.04, 3.59, -13.667], [-6.501, -3.025, -13.842], [-3.13, -1.184, -13.412], [-1.366, 0.943, -12.4], [-1.829, 5.994, -12.173], [-4.746, 1.152, -12.213], [-6.065, -1.953, -12.074], [-0.109, -0.047, -10.63], [-6.312, 0.008, -10.676], [-4.743, 2.653, -10.589], [-3.157, 0.131, -10.584], [-1.432, 2.653, -10.603], [-3.093, 5.436, -10.509], [-4.745, -2.684, -10.507], [-4.721, 4.516, -10.024], [-1.657, -0.904, -9.82], [-6.358, 1.862, -9.853], [-3.103, 1.895, -9.821], [-1.581, 4.45, -9.79], [-4.64, -0.868, -9.812], [-6.231, -3.726, -9.758], [-4.72, 4.534, -7.988], [-6.316, 1.811, -7.929], [-1.597, -0.904, -7.895], [-3.13, 1.846, -7.894], [-1.556, 4.518, -7.896], [-4.713, -0.886, -7.905], [-6.28, -3.657, -7.859], [-4.727, 2.747, -7.337], [-3.169, 5.433, -7.336], [-4.691, -2.732, -7.326], [-3.146, 0.024, -7.289], [-6.289, 0.004, -7.302], [-1.586, 8.152, -7.278], [-1.559, 2.714, -7.268], [-4.712, -2.721, -5.45], [-6.292, 0.002, -5.437], [-3.15, 0.008, -5.428], [-4.725, 2.727, -5.456], [-0.003, -0.008, -5.42], [-1.57, 2.724, -5.415], [-3.15, 5.444, -5.456], [-6.282, -3.632, -4.745], [-1.577, 4.546, -4.747], [-4.719, -0.91, -4.748], [-6.286, 1.817, -4.745], [-1.58, -0.914, -4.747], [-3.153, 1.824, -4.745], [-4.718, 4.54, -4.753], [-6.291, -3.632, -2.798], [-1.573, 4.54, -2.798], [-4.718, -0.908, -2.798], [-6.291, 1.816, -2.798], [-1.573, -0.908, -2.798], [-3.145, 1.816, -2.798], [-4.718, 4.54, -2.798], [-4.718, -2.724, -2.226], [-6.291, 0.0, -2.226], [-3.145, 0.0, -2.226], [-4.718, 2.724, -2.226], [0.0, 0.0, -2.226], [-1.573, 2.724, -2.226], [-3.145, 5.448, -2.226], [-4.718, -2.724, -0.334], [-6.291, 0.0, -0.334], [-3.145, 0.0, -0.334], [-4.718, 2.724, -0.334], [0.0, 0.0, -0.334], [-1.573, 2.724, -0.334], [-3.145, 5.448, -0.334], [-6.291, -3.632, 0.334], [-1.573, 4.54, 0.334], [-4.718, -0.908, 0.334], [-6.291, 1.816, 0.334], [-1.573, -0.908, 0.334], [-3.145, 1.816, 0.334], [-4.718, 4.54, 0.334], [-6.291, -3.632, 2.3], [-1.573, 4.54, 2.3], [-4.718, -0.908, 2.3], [-6.291, 1.816, 2.3], [-1.573, -0.908, 2.3], [-3.145, 1.816, 2.3], [-4.718, 4.54, 2.3], [-4.718, -2.724, 2.872], [-6.291, 0.0, 2.872], [-3.145, 0.0, 2.872], [-4.718, 2.724, 2.872], [0.0, 0.0, 2.872], [-1.573, 2.724, 2.872], [-3.145, 5.448, 2.872], [-4.715, -2.731, 4.768], [-6.292, 0.003, 4.777], [-3.143, -0.001, 4.771], [-4.719, 2.726, 4.776], [0.0, -0.001, 4.773], [-1.578, 2.73, 4.781], [-3.147, 5.453, 4.78], [-6.289, -3.63, 5.412], [-1.576, 4.548, 5.421], [-4.717, -0.914, 5.405], [-6.292, 1.821, 5.422], [-1.57, -0.902, 5.428], [-3.153, 1.813, 5.418], [-4.716, 4.542, 5.426], [-6.288, -3.621, 7.383], [-4.708, 4.543, 7.411], [-1.569, 4.541, 7.424], [-1.567, -0.895, 7.422], [-3.167, 1.802, 7.409], [-4.714, -0.919, 7.371], [-6.295, 1.826, 7.409], [-6.26, 0.001, 7.922], [0.006, 0.033, 7.958], [-4.724, 2.735, 7.956], [-3.168, -0.021, 7.949], [-4.719, -2.72, 7.96], [-3.146, 5.461, 7.954], [-1.581, 2.704, 7.908], [-6.183, 0.027, 9.818], [-6.328, 1.845, 10.516], [0.015, 0.077, 9.877], [-4.72, -2.736, 9.844], [-3.148, 5.499, 9.891], [-3.189, -0.091, 9.869], [-4.753, 2.759, 9.894], [-1.639, 2.662, 9.798], [-4.711, -1.027, 10.785], [-1.544, -0.852, 10.499], [-4.744, 4.597, 10.644], [-6.25, -3.561, 10.732], [-1.48, 4.53, 10.671], [-3.184, 1.745, 10.789], [-6.828, 0.704, 13.087], [-2.764, 8.475, 13.082], [-5.222, 5.592, 13.008], [-6.462, -2.189, 13.468], [-3.244, 3.369, 13.378], [-6.141, 3.261, 14.378], [-3.918, -0.05, 14.187], [-3.217, 5.996, 15.233], [-1.016, 0.864, 16.06], [-6.368, 0.599, 16.098], [-4.952, -2.326, 16.019], [-3.909, 2.124, 16.298], [-6.17, 3.424, 17.692], [-3.284, -0.548, 17.584], [-1.676, 3.8, 16.887], [-4.711, 5.238, 19.538], [-2.089, 6.237, 18.542], [-1.013, 0.858, 19.145], [-5.472, 0.922, 19.152], [-3.137, 2.848, 19.516], [-6.014, -1.96, 19.144], [-3.2, -0.278, 20.804], [-6.594, 3.144, 20.924], [-2.437, 7.526, 22.865], [-3.696, 4.867, 22.602], [-4.953, -2.326, 22.048], [-4.336, 2.016, 22.383], [-1.441, 2.196, 22.055], [-6.749, 0.033, 21.768], [-7.175, 4.201, 24.486], [-3.692, -0.5, 23.965]]}, "structure_relaxed_in_r2scan": {"lattice_angstrom": [[-1.573, 8.172, 0.0], [-6.291, -5.448, 0.0], [-0.125, -1.761, 42.116]], "species": ["Pb", "Pb", "Pb", "Zr", "Zr", "Zr", "Zr", "Pb", "Zr", "Pb", "N", "Pb", "Zr", "Zr", "Zr", "Zr", "N", "N", "N", "N", "N", "N", "N", "Ga", "Ga", "Ga", "Ga", "Ga", "Ga", "Ga", "N", "N", "N", "N", "N", "N", "N", "Al", "Al", "Al", "Al", "Al", "Al", "Al", "N", "N", "N", "N", "N", "N", "N", "Ga", "Ga", "Ga", "Ga", "Ga", "Ga", "Ga", "N", "N", "N", "N", "N", "N", "N", "Al", "Al", "Al", "Al", "Al", "Al", "Al", "N", "N", "N", "N", "N", "N", "N", "Ga", "Ga", "Ga", "Ga", "Ga", "Ga", "Ga", "N", "N", "N", "N", "N", "N", "N", "Al", "Al", "Al", "Al", "Al", "Al", "Al", "N", "N", "N", "N", "N", "N", "N", "Ga", "Ga", "Ga", "Ga", "Ga", "Ga", "Ga", "N", "N", "N", "N", "N", "N", "N", "Al", "Al", "Al", "Al", "Al", "Al", "Al", "N", "Ga", "N", "N", "N", "N", "N", "N", "Ga", "Ga", "Ga", "Ga", "Zr", "Zr", "Pb", "Pb", "Ga", "Zr", "Pb", "Zr", "Zr", "Zr", "Zr", "Zr", "Pb", "Pb", "Zr", "Zr", "Pb", "Pb", "Zr", "Pb", "Pb", "Zr", "Zr", "Zr", "Zr", "Pb", "Zr", "Pb", "Pb", "Zr", "Zr", "Zr", "Zr"], "cartesian_positions_angstrom": [[-2.864, -1.312, -16.432], [-7.225, 0.24, -17.764], [-6.012, 2.991, -17.199], [-3.089, 3.985, -16.729], [-7.414, -3.898, -15.672], [-4.192, 1.296, -15.186], [-6.408, -1.06, -15.07], [-7.124, 1.917, -14.431], [-6.001, 4.633, -14.711], [-2.997, 3.555, -13.687], [-6.482, -3.094, -13.882], [-3.182, -1.236, -13.351], [-1.483, 0.971, -12.383], [-1.814, 5.954, -12.22], [-4.768, 1.214, -12.252], [-6.076, -1.947, -12.159], [-0.102, -0.039, -10.59], [-6.316, -0.001, -10.642], [-4.747, 2.666, -10.548], [-3.144, 0.124, -10.548], [-1.442, 2.645, -10.57], [-3.082, 5.44, -10.486], [-4.753, -2.676, -10.494], [-4.723, 4.533, -10.048], [-1.646, -0.906, -9.826], [-6.367, 1.85, -9.872], [-3.112, 1.896, -9.824], [-1.566, 4.45, -9.806], [-4.657, -0.859, -9.842], [-6.227, -3.718, -9.773], [-4.72, 4.538, -7.967], [-6.315, 1.81, -7.909], [-1.594, -0.905, -7.867], [-3.132, 1.844, -7.87], [-1.554, 4.52, -7.879], [-4.716, -0.882, -7.892], [-6.28, -3.653, -7.839], [-4.729, 2.746, -7.349], [-3.166, 5.433, -7.347], [-4.692, -2.725, -7.341], [-3.147, 0.021, -7.3], [-6.288, 0.006, -7.309], [-1.585, 8.154, -7.288], [-1.558, 2.715, -7.278], [-4.711, -2.719, -5.437], [-6.291, 0.002, -5.422], [-3.148, 0.007, -5.414], [-4.725, 2.727, -5.442], [-0.002, -0.007, -5.406], [-1.568, 2.724, -5.401], [-3.147, 5.442, -5.442], [-6.281, -3.632, -4.757], [-1.576, 4.545, -4.757], [-4.719, -0.909, -4.758], [-6.287, 1.817, -4.755], [-1.578, -0.915, -4.759], [-3.152, 1.823, -4.757], [-4.718, 4.539, -4.764], [-6.291, -3.632, -2.798], [-1.573, 4.54, -2.798], [-4.718, -0.908, -2.798], [-6.291, 1.816, -2.798], [-1.573, -0.908, -2.798], [-3.145, 1.816, -2.798], [-4.718, 4.54, -2.798], [-4.718, -2.724, -2.226], [-6.291, 0.0, -2.226], [-3.145, 0.0, -2.226], [-4.718, 2.724, -2.226], [0.0, 0.0, -2.226], [-1.573, 2.724, -2.226], [-3.145, 5.448, -2.226], [-4.718, -2.724, -0.334], [-6.291, 0.0, -0.334], [-3.145, 0.0, -0.334], [-4.718, 2.724, -0.334], [0.0, 0.0, -0.334], [-1.573, 2.724, -0.334], [-3.145, 5.448, -0.334], [-6.291, -3.632, 0.334], [-1.573, 4.54, 0.334], [-4.718, -0.908, 0.334], [-6.291, 1.816, 0.334], [-1.573, -0.908, 0.334], [-3.145, 1.816, 0.334], [-4.718, 4.54, 0.334], [-6.291, -3.632, 2.3], [-1.573, 4.54, 2.3], [-4.718, -0.908, 2.3], [-6.291, 1.816, 2.3], [-1.573, -0.908, 2.3], [-3.145, 1.816, 2.3], [-4.718, 4.54, 2.3], [-4.718, -2.724, 2.872], [-6.291, 0.0, 2.872], [-3.145, 0.0, 2.872], [-4.718, 2.724, 2.872], [0.0, 0.0, 2.872], [-1.573, 2.724, 2.872], [-3.145, 5.448, 2.872], [-4.71, -2.727, 4.757], [-6.29, 0.004, 4.766], [-3.138, 0.001, 4.759], [-4.718, 2.728, 4.762], [0.003, 0.002, 4.761], [-1.574, 2.728, 4.768], [-3.142, 5.453, 4.768], [-6.284, -3.629, 5.422], [-1.572, 4.546, 5.435], [-4.712, -0.911, 5.414], [-6.288, 1.824, 5.433], [-1.566, -0.901, 5.436], [-3.153, 1.814, 5.427], [-4.712, 4.542, 5.437], [-6.283, -3.62, 7.37], [-4.705, 4.546, 7.4], [-1.567, 4.546, 7.412], [-1.558, -0.89, 7.401], [-3.164, 1.806, 7.387], [-4.708, -0.915, 7.356], [-6.286, 1.83, 7.394], [-6.251, 0.006, 7.936], [0.016, 0.034, 7.986], [-4.72, 2.738, 7.985], [-3.156, -0.019, 7.962], [-4.715, -2.714, 7.98], [-3.146, 5.472, 7.977], [-1.578, 2.701, 7.924], [-6.176, 0.022, 9.811], [-6.325, 1.84, 10.577], [0.037, 0.084, 9.875], [-4.708, -2.711, 9.841], [-3.143, 5.509, 9.883], [-3.165, -0.087, 9.849], [-4.736, 2.753, 9.902], [-1.637, 2.647, 9.793], [-4.702, -1.004, 10.813], [-1.517, -0.843, 10.564], [-4.735, 4.611, 10.66], [-6.228, -3.546, 10.779], [-1.478, 4.508, 10.64], [-3.191, 1.709, 10.803], [-6.919, 0.656, 13.065], [-2.87, 8.481, 13.11], [-5.319, 5.586, 13.002], [-6.566, -2.28, 13.424], [-3.353, 3.425, 13.35], [-6.197, 3.203, 14.324], [-4.058, -0.044, 14.083], [-3.178, 6.083, 15.085], [-1.014, 0.817, 16.061], [-6.403, 0.584, 16.077], [-4.955, -2.365, 15.945], [-3.924, 2.024, 16.265], [-6.148, 3.411, 17.67], [-3.289, -0.624, 17.555], [-1.725, 3.79, 16.701], [-4.724, 5.203, 19.543], [-2.108, 6.144, 18.549], [-1.039, 0.796, 19.072], [-5.503, 0.862, 19.102], [-3.159, 2.807, 19.418], [-6.032, -2.011, 18.987], [-3.244, -0.266, 20.787], [-6.656, 3.059, 20.872], [-2.55, 7.529, 22.86], [-3.734, 4.826, 22.595], [-5.006, -2.358, 21.949], [-4.407, 1.964, 22.434], [-1.504, 2.266, 21.809], [-6.94, -0.072, 21.639], [-7.125, 4.059, 24.354], [-3.828, -0.61, 24.01]]}}], "notes_on_the_results": {"notes": ["in its cell the two crystals have mixed, so the interface isn't abrupt: the barrier there is that of the mixed layer found, and not of the contact's own crystal and face, and the interface energy includes the heat of that reaction, as far as this thin cell and short search let it go", "the search could add or remove atoms at the chemical potentials given, as if from a reservoir, and the interface energy includes what that gained; had the two crystals been their only source, with pure elements left over or the alloy's proportions shifted, the same cells would give 1.22 J/m², or less if those elements reacted in turn"]}, "run_times": ["structure search with the learned potential PET-MAD (173 atoms): 764 s on 16 vCPUs (AMD EPYC).", "r²SCAN relaxation in our DFT code (173 atoms): 420 s on 16 vCPUs (Intel Xeon).", "r²SCAN single point in our DFT code (173 atoms): 2,602 s on 16 vCPUs (Intel Xeon)."]}